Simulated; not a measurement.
{"formula": "La2MgPd3Zn4", "space_group": "P-4m2", "property": "relaxed structure and formation energy", "method": {"name": "r²SCAN", "program": "dft", "known_error": "On alloys and other crystals with few anions or none in our tests, it missed measured formation enthalpies by 0.05 eV per atom and volumes by 1.5% on average. Its competing phases and elements may have used any of our builds. Put on one zero, their energies agreed within 0.13 meV per atom in nine of ten, but about one magnetic run in fifty ended in another state."}, "notes": ["A learned potential took the relaxation's first steps, and DFT finished it. No distortion of lower symmetry was looked for, except any that an order of spins or orbitals brings, so the crystal may be unstable against one.", "The hull is built from a list of measured and predicted phases of these elements, in the same method. Most of those were relaxed by a learned potential and then loosely by DFT, which in a few left the potential's cell as it was.", "In our tests the cohesive energies of 22 transition metals missed by 0.4 eV per atom on average, and a compound carries its elements' errors in proportion.", "The states at the Fermi level are averaged over about 0.1 eV.", "A label such as Pd1 counts that element's sites, in the structure's order.", "Our list of phases has no other structure of this formula, so none was compared."], "values": {"formation_energy_eV_per_atom": -0.584, "energy_above_hull_meV_per_atom": 54, "cohesive_energy_eV_per_atom": 3.36, "band_gap_eV": 0.0, "states_at_fermi_level_per_eV_per_atom": 0.49, "unenhanced_sommerfeld_coefficient_mJ_per_K2_per_mol_of_atoms": 1.16, "density_g_per_cm3": 7.37, "volume_Å3_per_atom": 19.88, "magnetic_order": "none", "dimensions_of_bonding": 3, "is_polar": false, "nearest_neighbours_Å": {"Pd–Zn": 2.59, "Mg–Zn": 2.66, "La–Pd": 3.14}, "neighbours": {"La": "6 Pd (4 at 3.14 and 2 at 3.73 Å), 8 Zn (4 at 3.24 and 4 at 3.44 Å) and 2 Mg at 3.73 Å", "Mg": "4 Zn at 2.66 Å, 4 Pd at 2.91 Å and 4 La at 3.73 Å", "Pd1": "4 Zn at 2.66 Å, 4 Mg at 2.91 Å and 4 La at 3.73 Å", "Pd2": "5 Zn (4 at 2.59 and 1 at 2.61 Å) and 4 La at 3.14 Å", "Zn1 and Zn2": "4 Pd at 2.59 Å, 4 Zn at 2.91 Å and 4 La at 3.44 Å [distorted cuboctahedron]", "Zn3": "3 Pd (1 at 2.61 and 2 at 2.66 Å), 2 Mg at 2.66 Å and 4 La at 3.24 Å"}, "lowest_mixture_of_other_formulas": [{"formula": "LaPdZn2", "space_group": "Cmcm", "share_of_atoms": 0.8, "formation_energy_eV_per_atom": -0.618, "structure_is_by_analogy": true}, {"formula": "MgPd", "space_group": "Pm-3m", "share_of_atoms": 0.2, "formation_energy_eV_per_atom": -0.717, "structure_is_from": "the Materials Project"}], "energy_above_that_mixture_meV_per_atom": 54}, "structure": {"cell": {"a": 4.115, "c": 11.742}, "sites": [["La", "2g", 0, 0.5, 0.265], ["Mg", "1a", 0, 0, 0], ["Pd", "1b", 0.5, 0.5, 0], ["Pd", "2g", 0, 0.5, 0.6342], ["Zn", "1c", 0.5, 0.5, 0.5], ["Zn", "1d", 0, 0, 0.5], ["Zn", "2g", 0, 0.5, 0.8565]], "relaxed_in": "r²SCAN", "before_relaxation": {"source": "a calculated one from the Alexandria database", "space_group": "P-4m2", "cell": {"a": 4.047, "c": 12.35}, "sites": [["La", "2g", 0, 0.5, 0.267], ["Mg", "1a", 0, 0, 0], ["Pd", "1b", 0.5, 0.5, 0], ["Pd", "2g", 0, 0.5, 0.6413], ["Zn", "1c", 0.5, 0.5, 0.5], ["Zn", "1d", 0, 0, 0.5], ["Zn", "2g", 0, 0.5, 0.8554]]}}, "notes_on_the_results": {"notes": ["The formation energy is relative to double hcp La, hcp Mg, fcc Pd (ferromagnetic in r²SCAN, unlike the real metal; the moments lower that metal by about 10 meV per Pd atom) and hcp Zn.", "No lower state came from starting with parallel or opposed spins."]}, "run_times": {"relaxation_and_ground_state": ["The learned potential PET-MAD, first guess at the structure, which DFT may not use (10 atoms): 14 s on 4 vCPUs (AMD EPYC).", "r²SCAN single point, 9 runs: from 12 s (10 atoms, 144 k-points, light settings) to 50 s (20 atoms, 72 k-points, spin-polarised, light settings) on 4 vCPUs (AMD EPYC), summing to 4.1 min.", "r²SCAN single point, 2 runs (20 atoms, 72 k-points, spin-polarised, light settings): 19 to 28 s each on 16 vCPUs (AMD EPYC).", "r²SCAN relaxation (10 atoms, 196 k-points, 5 steps): 32 s on 4 vCPUs (AMD EPYC).", "r²SCAN relaxation (10 atoms, 432 k-points, 5 steps): 19 s on 16 vCPUs (AMD EPYC).", "r²SCAN single point with band energies (10 atoms, 256 k-points, bands at 121 k-points): 15 s on 16 vCPUs (AMD EPYC).", "Together these used 41 vCPU-minutes."]}}